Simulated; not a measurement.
{"formula": "La3NiIr2Sn3", "space_group": "P-62m", "property": "orbital make-up of the electronic states", "method": {"name": "r²SCAN, with Löwdin's projections of the states", "program": "our DFT code", "known_error": "In our tests on 61 crystals, our DFT code and VASP agreed within 0.05 eV on a centre and 1 point on a share nine times in ten, but another choice of orbitals often changes a share by 10 to 60% of itself, and typically moves a centre by 0.1 eV, or by 0.3 for an early metal's d and 0.7 for a metal's p."}, "notes": ["Our DFT code projects the states on free atoms' orbitals, made orthogonal by Löwdin's method, and our own script averages over energy, so counts and shares are approximate.", "A shell's centre is the mean energy of the middle 80% of its filled states, over all its element's atoms, and its marks are the means around their 10% and 90% points. Its count includes its share of the bonds, so a formally empty shell has one too.", "Energies are from the Fermi level, and states are counted down to −12 eV, or −17 for La 5d, Sn 5s and Sn 5p. A shell may have gaps between its marks, so its centre is a mean and needn't be a level. Weight in a distant band can pull a mark far out, and the centre too.", "Densities of states are of both spins, and are converged to about 5%, except beside narrow peaks and in dips. Those at the Fermi level are averaged over about 0.1 eV, so beside a steep edge they take in its tail.", "The rest of the states lies in shells that aren't named, such as most elements' outer s, or in no orbital, as between the atoms. Most metals' empty p shells aren't projected on, so their neighbours' counts and shares take in part of that weight.", "The d shell of La is wide enough to take in part of the neighbours' states, so its weight in the filled states and at the Fermi level can be too high.", "The f shell of La is empty in the free atom, so its count is mixed in from other states, and its weight in the filled states and at the Fermi level depends much on the projection.", "These states are calculated without spin–orbit coupling, which would split Ir 5d and Sn 5p."], "values": {"filled_shells": {"La 5d": {"electrons_per_atom": 2.3, "centre_eV": -2.6, "lower_mark_eV": -6.3, "upper_mark_eV": -0.4}, "La 4f": {"electrons_per_atom": 0.2, "centre_eV": -1.68, "lower_mark_eV": -3.5, "upper_mark_eV": -0.3}, "Ni 3d": {"electrons_per_atom": 8.9, "centre_eV": -1.8, "lower_mark_eV": -2.7, "upper_mark_eV": -1.0}, "Ir 5d": {"electrons_per_atom": 8.1, "centre_eV": -2.24, "lower_mark_eV": -3.4, "upper_mark_eV": -1.1}, "Sn 5s": {"electrons_per_atom": 1.4, "centre_eV": -7.55, "lower_mark_eV": -9.4, "upper_mark_eV": -3.6}, "Sn 5p": {"electrons_per_atom": 2.8, "centre_eV": -2.8, "lower_mark_eV": -6.8, "upper_mark_eV": -0.5}}, "states_at_the_fermi_level_per_eV_per_atom": 0.43, "mean_states_per_eV_per_atom_in_ranges_from_the_fermi_level": {"−1.5 to 0 eV": 0.72, "−0.3 to 0 eV": 0.66, "0 to 0.3 eV": 0.36, "0 to 1.5 eV": 0.48}, "shares_at_the_fermi_level_percent": {"La 5d": 33, "Sn 5p": 22, "Ir 5d": 22, "Ni 3d": 7, "La 4f": 5, "Sn 5s": 2, "the rest": 10}, "states_at_the_fermi_level_per_eV_per_atom_of_its_element": {"La 5d": 0.43, "La 4f": 0.066, "Ni 3d": 0.27, "Ir 5d": 0.42, "Sn 5s": 0.022, "Sn 5p": 0.29}}, "structure": {"cell": {"a": 7.545, "c": 4.144}, "sites": [["La", "3f", 0.4177, 0, 0], ["Ni", "1a", 0, 0, 0], ["Ir", "2d", "1/3", "2/3", 0.5], ["Sn", "3g", 0.7583, 0, 0.5]], "relaxed_in": "r²SCAN", "starting_structure": "a calculated one from the Open Quantum Materials Database"}, "ground_state": {"method": "r²SCAN", "program": "our DFT code", "energy_above_hull_meV_per_atom": 2, "magnetic_order": "none"}, "notes_on_the_results": {"notes": ["Within 1.5 eV of the Fermi level the density of states, per eV and atom and averaged over about 0.1 eV, is highest (0.94) at the lower end of that range. Within 1.5 eV of the Fermi level it is lowest (0.31) at +0.50 eV."]}, "run_times": {"this_property": ["Our DFT code, r²SCAN single point with density of states (9 atoms, 324 k-points, 1,600-point k-mesh for the density of states): 30 s on 16 vCPUs (AMD EPYC)."]}}